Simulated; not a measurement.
{"formula": "VIr", "space_group": "Cmmm", "property": "relaxed structure and ground state", "method": {"name": "PBEsol", "program": "VASP 6.6.1", "in_general": "The crystal is relaxed with density functional theory in VASP, a plane-wave PAW code, using PBEsol, a GGA functional, with spin. DFT starts from a learned potential's guess (PET-MAD or PET-OMat) where that lies near the starting structure, and from the starting structure too where the guess goes far. A few collinear magnetic orders are tried wherever a moment survives, and the relaxation keeps the starting symmetry unless such an order lowers it. All this is at 0 K, for perfectly ordered crystals, without zero-point energy, spin–orbit coupling, a Hubbard U or long-range dispersion forces. VASP gives the energies, forces and stresses, and our own optimiser moves the atoms and the cell, with the stress corrected for the finite cutoff."}, "structure": {"cell": {"a": 5.764, "b": 6.671, "c": 2.78}, "sites": [["V", "4g", 0.2038, 0, 0], ["Ir", "4j", 0, 0.2845, 0.5]], "relaxed_in": "PBEsol", "starting_structure": "a measured one from the Crystallography Open Database", "before_relaxation": {"space_group": "Cmmm", "cell": {"a": 5.791, "b": 6.756, "c": 2.796}, "sites": [["V", "4g", 0.22, 0, 0], ["Ir", "4j", 0, 0.28, 0.5]]}}, "values": {"volume_Å3_per_atom": 13.36, "density_g_per_cm3": 15.11, "formation_energy_eV_per_atom": -0.528, "band_gap_eV": 0.0, "magnetic_order": "none"}, "measured": ["Measured at an unlisted temperature: a = 5.791 Å, b = 6.756 Å and c = 2.796 Å (Giessen and Grant, Acta Crystallographica 18, 1080, 1965; COD 2310206). The relaxed volume is 2.3% smaller. In the measured cell, the relaxed fractional coordinates put every atom within 0.10 Å of its measured place."], "notes_on_the_results": {"notes": ["Relaxed VIr: space group Cmmm, 4 atoms in the primitive cell, 13.36 Å³ per atom, 15.11 g/cm³", "Neighbours: V has 3 V (1 at 2.35 and 2 at 2.78 Å) and 8 Ir at 2.63 Å. Ir has 8 V at 2.63 Å and 5 Ir (2 at 2.78, 1 at 2.87 and 2 at 2.92 Å).", "Formation energy: −0.528 eV per atom, from bcc V (space group Im-3m) and fcc Ir (space group Fm-3m).", "Magnetism: no moments. No lower state came from starting with parallel or opposed spins.", "Band gap (PBEsol): none, so it is a metal. The density of states at the Fermi level, averaged over about 0.1 eV, is 0.64 per eV per atom."]}, "run_times": {"this_calculation": ["VASP, PBEsol single point, 8 runs (light settings): from 18 s (4 atoms, 80 k-points, spin-polarised) to 1.8 min (8 atoms, 216 k-points, spin-polarised) on 16 vCPUs, summing to 8.2 min.", "The learned potential PET-OMat, finite-difference Hessian to precondition DFT's relaxation, 2 runs (4 atoms): 7 to 12 s each on 4 vCPUs (AMD EPYC).", "VASP, PBEsol relaxation, 2 runs (4 atoms, 3 steps): 50 s (350 k-points) and 2.2 min (2,016 k-points) on 16 vCPUs (AMD EPYC).", "VASP, PBEsol single point with band energies (4 atoms, 784 k-points, bands at 347 k-points): 69 s on 16 vCPUs (AMD EPYC).", "Together these used 3.3 vCPU-hours."]}}